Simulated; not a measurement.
{"formula": "Cs4TeSe", "space_group": "P4/mmm", "property": "lattice thermal conductivity", "of": {"temperature_K": 600}, "method": {"name": "the phonons' Boltzmann equation with three-phonon, four-phonon and isotope scattering, and wave-like tunnelling between branches, on forces from r²SCAN+rVV10", "program": "The DFT code, phono3py 4.13 and FourPhonon 1.3, with our own scripts for the force constants", "known_error": "In our tests near 300 K, some in PBEsol, crystals that were too anharmonic for this method or had imaginary modes came out at 0.3 to 4 times the measured value."}, "notes": ["Te and Se are ordered here on sites with like surroundings, over which a real sample may mix them at random. The conductivity is the ordered model's. Scattering by disorder is left out, so the disordered alloy's may be several times lower, above all where it mixes unlike masses.", "Wavevectors q are in the reciprocal axes of the conventional cell.", "The values leave out spin–orbit coupling.", "The remaining notes are on the crystal's structure and ground state.", "The gap in r²SCAN+rVV10 is typically 20 to 30% too narrow, by our tests."], "caution": "Some of these results are doubtful; see the notes after them.", "structure": {"cell": {"a": 6.062, "c": 8.664}, "sites": [["Cs", "4i", 0, 0.5, 0.2635], ["Te", "1a", 0, 0, 0], ["Se", "1d", 0.5, 0.5, 0.5]], "relaxed_in": "r²SCAN+rVV10", "starting_structure": "a calculated one from the Open Quantum Materials Database"}, "values": {"conductivity_W_per_m_K": null}, "ground_state": {"method": "r²SCAN+rVV10", "program": "dft", "energy_above_hull_meV_per_atom": 25, "magnetic_order": "none"}, "notes_on_the_results": {"notes": ["The conductivity isn't settled, since in displacements as large as thermal motion's at 600 K the cubic forces are 42.9% of the harmonic ones, and we trust force constants of the lattice at rest only up to 30%. The fitted force constants give no imaginary phonon.", "Its phonons' widths are on average 11.8% of their frequencies, where we trust this perturbation theory only up to 8%. The solution itself came to 0.48 W/(m K), as a mean over directions. That and the figures below may be far off, and count as no values. In our tests, crystals that were too anharmonic mostly came out at 0.4 to 0.9 times their measured conductivities, but CuI at 4 times. The force constants were fitted to the forces in 108 randomly displaced supercells, with Born charges found by perturbation theory with r²SCAN.", "By direction, the solution came to 0.49 W/(m K) in the plane of a and b, and 0.47 along c.", "The heat capacity is 0.78 MJ/(m³ K). In displacements as large as classical thermal motion's, the cubic forces are 43% of the harmonic ones. The strongest bonds set that figure, which says little of a loosely held atom. Over all the modes, most of which carry little heat, the phonons' widths are on average 11.8% of their frequencies. Four-phonon collisions make 27% of the scattering of those that carry the heat.", "Half of the heat is carried by phonons below 21 cm⁻¹, and nine tenths below 50, in a spectrum that reaches 117 and whose widest gap runs from 73 to 79. Half is carried by free paths of over 7.8 nm, in modes that hold 2.7% of the heat capacity. Half is carried by phonons that are faster than 1.1 km/s, and half by those that live longer than 5.9 ps. These medians follow whichever modes still carry the heat, so more scattering can raise them.", "By frequency, in steps of 10 cm⁻¹ from zero, the shares of the heat are 19, 28, 22, 14, 7 and 6%, with 4% above 60. By branch, counted from the lowest at each wavevector, the first 6 carry 21, 30, 25, 5, 6 and 2%, and the other 12 together 12%.", "These are the 8 modes with the largest shares of the heat on this mesh of 2,025 wavevectors, each with its number of equivalent wavevectors, its frequency, speed and lifetime, and their joint share: branch 2 at q = (1/15, 0, 0), ×4, 4 cm⁻¹, 1.1 km/s, 210 ps, 2.9%; branch 3 at q = (1/15, 0, 0), ×4, 8 cm⁻¹, 2.2 km/s, 49 ps, 2.5%; branch 3 at q = (1/15, 0, 1/9), ×8, 12 cm⁻¹, 2.2 km/s, 22 ps, 2.2%; branch 2 at q = (1/15, 0, 1/9), ×8, 6 cm⁻¹, 1.1 km/s, 66 ps, 1.8%; branch 2 at q = (1/15, 1/15, 1/9), ×8, 8 cm⁻¹, 1.1 km/s, 74 ps, 1.7%; branch 3 at q = (0, 0, 1/9), ×2, 10 cm⁻¹, 2.3 km/s, 48 ps, 1.7%; branch 3 at q = (1/15, 1/15, 0), ×4, 12 cm⁻¹, 2.2 km/s, 36 ps, 1.7%; branch 3 at q = (1/15, 1/15, 1/9), ×8, 15 cm⁻¹, 2.1 km/s, 16 ps, 1.3%. The modes nearest Γ also stand for the longer waves that the mesh misses, so their shares, and those of the lowest frequencies, depend on the mesh. The four-phonon rates are sampled at random, so the lifetime and share of a mode that is scattered mostly that way can be far off.", "It would be 34% higher without four-phonon scattering, the same with one isotope of each element, and 3% lower by relaxation times, which treat every collision as resisting the flow. Tunnelling between modes gives 16% of it, or 0.08 W/(m K), which is left out of the shares of the heat above. Our own correction for the longest sound waves, which phono3py's mesh samples poorly, gives 6% of the conductivity. In grains of 100 nm, whose walls scatter every phonon, it is 0.41 W/(m K), or 85% as much. That includes 0.08 W/(m K) of tunnelling, which was calculated again with the walls' scattering added to the modes' widths. Of the heat in those grains, tunnelling aside, half is carried below 24 cm⁻¹ and nine tenths below 52, and the lowest three branches carry 71%. With tunnelling, the conductivity within such a grain is 0.42 W/(m K) along a, 0.42 along b and 0.40 along c. Tunnelling isn't calculated again for the mean values without four-phonon scattering and with one isotope of each element, but is held at 0.08 W/(m K).", "By the fitted force constants, the lowest optical mode at Γ is 39 cm⁻¹, moving the atoms mostly perpendicular to c, with 60% of its kinetic energy on Cs, 25% on Te and 16% on Se; and the lowest mode of the waves that double the cell, at Z, is 18 cm⁻¹, moving the atoms mostly perpendicular to c, with 67% of its kinetic energy on Cs and 33% on Te. Under 40 cm⁻¹ the fit can be off by tens of cm⁻¹, and can hide a weak instability. A mode can be low because its atoms are heavy, so these shares needn't show which atom is held most loosely.", "At 600 K its phonons are strongly damped. Heat then also shifts their frequencies, which is left out, and can change the value by a third or more.", "A separate calculation of its harmonic spectrum, by frozen waves, found no imaginary mode at its own wavevectors."]}, "run_times": {"this_property": ["Drawing of randomly displaced supercells: 1 s on 4 vCPUs (AMD EPYC).", "r²SCAN+rVV10 single point, 78 runs: from 5 s (24 atoms, 6 k-points) to 23 s (30 atoms, 2×2×2 k-mesh) on 16 vCPUs, summing to 12 min.", "r²SCAN+rVV10 single point, 34 runs: from 15 s (18 atoms, 2×2×2 k-mesh) to 47 s (24 atoms, 4 k-points) on 4 vCPUs, summing to 14 min.", "r²SCAN DFPT permittivity and Born charges with their ground state (6 atoms, 64 k-points, further k-points of its own for the field's response): 32 s on 4 vCPUs (Intel Xeon).", "phono3py and FourPhonon, phonon Boltzmann transport with three-phonon scattering and randomly sampled four-phonon processes, after a fit of force constants to given forces (6 atoms, 2,025 three-phonon q-points): 3.7 min on 16 vCPUs (AMD EPYC).", "Together these used 5.3 vCPU-hours."]}}